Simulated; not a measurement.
{"material": "amorphous SiO₂/largely crystalline HfO₂ with an oxide layer of 50% Ag and 50% Sn", "family": "dipole layers between amorphous silica and largely crystalline hafnia", "design": {"dopant": "Ag", "codopant": "Sn", "share": 50}, "added_cations_1e14_per_cm2": {"Ag": 3.63, "Sn": 3.63}, "method": "Learned potentials made this structure. NEP89 quenched the two films, and PET-MAD relaxed them, and then, with every mass set to 25 u, melted the middle of the stack at 5000 K, held it at 3200 K for 4.5 ps, cooled it to 1400 K in 9 ps and then to 100 K, and relaxed it. r²SCAN at 500 eV (PAW, Γ point, dipole correction) then relaxed it for up to 12 steps, towards 0.12 eV/Å. Atoms tagged 0 stayed where the potentials put them, and those tagged 2 moved as one body. The undoped stacks' and crystalline oxides' values were calculated beforehand in the DFT code, with the same PAW files. A threshold shift is the vacuum step of a blank, which is the same stack with a layer of HfO₂, less this stack's.", "check_against_measurements": "This method missed its check: for six elements, differences between mean shifts were 0.32 V off, where 0.25 was allowed and predicting no change gives 0.44. That supports a large change's direction, and not its size. The other quantities are unchecked. No measured shift was compared for Ag. No measured shift was compared for Sn.", "limits": "There is no silicon channel, gate metal or fixed charge, and the layer was put at the interface by hand. The potentials have no explicit long-range electrostatics. PET-MAD's energies favour large dipoles more than r²SCAN's do, so it probably exaggerates differences between layers. The slab's free faces can set its gap. The melt's height is fixed by an assumed volume for each oxide, which the added thickness mostly repeats.", "note": "This is one small glass. Its step scatters from glass to glass by 0.6 to 1.2 V, depending on the layer, so only the mean of many is a prediction. A state's shares are as the DFT code divides it among the atoms, and another division would give other shares.", "zero_of_the_shifts": "The blank only adds HfO₂ to HfO₂, which should shift nothing, yet its vacuum step lies 0.26 ± 0.05 V from that of the stack with no layer, for an unknown cause. So the zero of these shifts is unsure by about that much, and those from the blank were mostly more negative than the measured ones.", "threshold_shift_of_all_cells_V": {"mean": -0.548, "standard_error": 0.089, "cells": 108, "mean_from_the_stack_with_no_layer": -0.274}, "r2SCAN": {"vacuum_step_hafnia_less_silica_eV": -1.759, "slab_gap_eV": 2.258, "highest_filled_state_shares": {"Si": 0.02, "O": 0.43, "Hf": 0.01, "Sn": 0.0, "Ag": 0.54}, "lowest_empty_state_shares": {"Si": 0.02, "O": 0.47, "Hf": 0.08, "Sn": 0.1, "Ag": 0.33}, "threshold_shift_V": 0.25, "largest_force_left_eV_per_angstrom": 0.083, "dopants": {"Ag": {"effective_coordination_number": 3.66, "oxygen_bond_angstrom": 2.364, "share_of_its_oxygens_on_Si": 0.43, "share_of_its_oxygens_on_Hf": 0.57}, "Sn": {"effective_coordination_number": 4.96, "oxygen_bond_angstrom": 2.024, "share_of_its_oxygens_on_Si": 0.32, "share_of_its_oxygens_on_Hf": 0.63}}, "Si_O_Si_bridges": 44, "oxygens_on_one_Si": 8, "O_O_bonds": 0}, "structure_from_the_learned_potentials": {"cell_angstrom": [10.5, 10.5, 29.0], "elements": "Si O O O O O O Si O Si O O Si O Si Si O O O O O O O Si O Si Si Si O Si O O Si O Si O O O Si Si O O O O O O Si Si O O O O O O Si Si O O O O O Si Si O O O O Si O Si O Si O Hf Hf O Hf Hf Hf O O Hf Hf O O Hf Hf O Hf O O O O O O O Hf O Hf Hf O O O Hf O O O O O O Hf O O Hf O O O Hf O O O Hf O O O Hf O Hf O O O O O O O Hf Hf O Hf Hf O O O O O O O O Sn O Ag O O Ag Ag Sn Sn Sn O O O Ag", "tags": "000101010101000101100110101010011100000101101001111000110010110010111110122221212221221211212122211112212211221111111222222112211121212112212111111111111111111111", "positions_angstrom": [[4.192, 7.309, 6.484], [10.113, 2.678, 7.16], [5.676, 0.878, 5.362], [2.086, 5.42, 10.989], [7.445, 2.252, 6.867], [3.889, 1.5, 15.913], [2.158, 2.069, 6.638], [5.568, 9.964, 11.19], [2.629, 6.923, 6.256], [2.87, 4.311, 11.87], [1.363, 6.406, 8.584], [4.623, 6.2, 10.28], [7.486, 5.762, 8.818], [6.693, 7.176, 8.705], [5.198, 10.013, 6.181], [8.074, 0.351, 9.966], [8.448, 8.192, 6.617], [7.513, 5.272, 10.385], [1.691, 9.604, 12.182], [10.499, 6.681, 6.216], [5.989, 3.708, 5.494], [3.333, 3.147, 10.816], [2.431, 8.039, 10.223], [3.377, 1.341, 7.434], [8.138, 1.783, 13.32], [1.363, 6.176, 6.956], [9.023, 0.494, 12.949], [5.959, 2.256, 6.244], [3.926, 10.229, 11.131], [1.162, 3.162, 7.32], [6.44, 9.789, 7.202], [7.429, 4.27, 12.936], [1.526, 6.684, 10.138], [8.898, 0.172, 11.357], [8.837, 1.728, 7.464], [5.156, 6.067, 6.124], [8.263, 9.516, 9.02], [6.666, 4.734, 7.864], [5.213, 7.354, 9.322], [10.154, 6.598, 12.361], [4.788, 8.552, 5.578], [4.102, 5.132, 12.548], [6.088, 9.893, 12.661], [4.737, 2.256, 7.344], [2.75, 0.983, 13.488], [1.644, 3.34, 8.875], [6.424, 5.077, 6.27], [7.11, 2.924, 13.853], [6.482, 0.504, 10.299], [2.302, 3.602, 13.224], [0.09, 5.102, 12.855], [8.926, 6.031, 8.134], [8.643, 1.626, 9.072], [3.774, 10.405, 6.85], [1.528, 0.723, 12.476], [7.402, 5.59, 12.004], [4.245, 7.67, 8.081], [7.83, 5.786, 5.769], [5.501, 8.556, 10.35], [1.404, 4.589, 6.633], [4.236, 4.028, 15.592], [2.979, 8.952, 11.438], [8.938, 6.659, 6.624], [8.978, 0.225, 6.852], [8.553, 6.641, 12.397], [2.813, 1.052, 8.931], [0.108, 6.961, 10.856], [2.299, 2.246, 9.928], [1.387, 1.516, 11.056], [4.637, 6.503, 11.897], [5.591, 2.483, 13.542], [8.029, 9.513, 7.41], [6.0, 1.595, 17.553], [9.429, 1.644, 23.212], [4.181, 9.477, 22.111], [0.682, 8.038, 23.635], [5.93, 1.642, 23.212], [0.463, 3.23, 17.977], [9.429, 6.893, 23.211], [4.22, 9.671, 20.033], [2.431, 8.361, 21.818], [7.678, 9.48, 22.114], [2.43, 6.89, 23.208], [4.132, 4.396, 20.04], [0.676, 5.598, 23.577], [0.68, 4.227, 22.109], [9.188, 5.664, 19.431], [7.675, 5.6, 23.584], [0.669, 8.792, 18.093], [0.685, 9.813, 19.933], [7.681, 2.792, 23.638], [0.511, 8.919, 16.067], [5.93, 3.113, 21.822], [8.815, 9.787, 14.006], [7.681, 8.042, 23.638], [4.179, 8.039, 23.637], [7.678, 4.23, 22.112], [5.901, 4.157, 17.882], [7.822, 8.514, 18.164], [5.947, 0.513, 19.404], [9.365, 9.867, 17.995], [2.43, 3.11, 21.817], [4.178, 2.789, 23.636], [4.001, 8.529, 18.354], [7.675, 0.351, 23.586], [9.418, 0.391, 21.627], [7.635, 1.766, 19.419], [7.702, 9.707, 19.962], [0.682, 2.789, 23.636], [2.425, 0.386, 21.626], [3.519, 5.785, 16.148], [7.654, 4.45, 20.081], [7.341, 6.729, 18.985], [4.236, 2.719, 17.468], [2.48, 9.927, 18.013], [9.502, 6.209, 15.562], [9.749, 7.404, 18.605], [0.68, 9.477, 22.11], [9.428, 8.365, 21.823], [5.925, 0.39, 21.626], [0.676, 0.348, 23.579], [4.18, 4.228, 22.109], [2.426, 5.636, 21.625], [0.522, 1.906, 19.7], [7.795, 8.359, 16.17], [5.93, 6.89, 23.211], [5.924, 5.639, 21.625], [5.911, 5.351, 19.504], [4.221, 1.65, 19.361], [2.103, 7.393, 18.564], [4.18, 0.348, 23.582], [2.854, 4.8, 17.721], [5.931, 8.363, 21.823], [2.262, 2.268, 17.962], [9.417, 5.64, 21.626], [7.587, 2.903, 17.442], [9.345, 0.714, 19.497], [9.429, 3.114, 21.823], [2.43, 1.641, 23.209], [2.619, 5.687, 19.512], [4.179, 5.597, 23.581], [4.457, 6.799, 19.275], [9.138, 4.375, 17.944], [0.694, 4.769, 19.654], [0.14, 7.69, 13.446], [4.191, 7.665, 16.456], [6.151, 6.56, 12.392], [7.46, 3.112, 15.459], [9.454, 8.141, 15.027], [0.669, 3.512, 15.97], [2.18, 8.462, 14.429], [2.017, 6.091, 15.048], [5.906, 9.362, 18.097], [4.191, 9.873, 15.684], [6.489, 9.014, 14.483], [2.33, 0.842, 19.531], [3.754, 2.546, 14.218], [0.355, 5.02, 14.795], [3.734, 7.794, 12.388], [0.102, 0.936, 13.239], [9.478, 1.895, 17.582], [10.483, 0.907, 15.691]]}, "structure_after_r2SCAN": {"cell_angstrom": [10.5, 10.5, 29.0], "elements": "Si O O O O O O Si O Si O O Si O Si Si O O O O O O O Si O Si Si Si O Si O O Si O Si O O O Si Si O O O O O O Si Si O O O O O O Si Si O O O O O Si Si O O O O Si O Si O Si O Hf Hf O Hf Hf Hf O O Hf Hf O O Hf Hf O Hf O O O O O O O Hf O Hf Hf O O O Hf O O O O O O Hf O O Hf O O O Hf O O O Hf O O O Hf O Hf O O O O O O O Hf Hf O Hf Hf O O O O O O O O Sn O Ag O O Ag Ag Sn Sn Sn O O O Ag", "tags": "000101010101000101100110101010011100000101101001111000110010110010111110122221212221221211212122211112212211221111111222222112211121212112212111111111111111111111", "positions_angstrom": [[4.192, 7.309, 6.484], [10.113, 2.678, 7.16], [5.676, 0.878, 5.362], [1.987, 5.527, 10.977], [7.445, 2.252, 6.867], [3.641, 1.721, 15.824], [2.158, 2.069, 6.638], [5.52, 9.99, 11.134], [2.629, 6.923, 6.256], [2.713, 4.387, 11.838], [1.363, 6.406, 8.584], [4.584, 6.203, 10.258], [7.486, 5.762, 8.818], [6.693, 7.176, 8.705], [5.198, 10.013, 6.181], [8.048, 0.358, 9.944], [8.448, 8.192, 6.617], [7.488, 5.29, 10.382], [1.668, 9.658, 12.189], [10.499, 6.681, 6.216], [5.989, 3.708, 5.494], [3.22, 3.177, 10.862], [2.338, 8.119, 10.19], [3.377, 1.341, 7.434], [8.065, 1.841, 13.282], [1.363, 6.176, 6.956], [8.955, 0.553, 12.92], [5.959, 2.256, 6.244], [3.886, 10.244, 11.057], [1.162, 3.162, 7.32], [6.44, 9.789, 7.202], [7.389, 4.33, 12.895], [1.429, 6.776, 10.109], [8.847, 0.192, 11.342], [8.837, 1.728, 7.464], [5.156, 6.067, 6.124], [8.263, 9.516, 9.02], [6.666, 4.734, 7.864], [5.213, 7.354, 9.322], [10.024, 6.72, 12.234], [4.788, 8.552, 5.578], [3.979, 5.152, 12.52], [5.998, 9.957, 12.623], [4.737, 2.256, 7.344], [2.719, 1.13, 13.344], [1.644, 3.34, 8.875], [6.424, 5.077, 6.27], [7.023, 2.988, 13.774], [6.45, 0.512, 10.247], [2.093, 3.732, 13.205], [-0.076, 5.196, 12.659], [8.926, 6.031, 8.134], [8.643, 1.626, 9.072], [3.774, 10.405, 6.85], [1.456, 0.776, 12.425], [7.337, 5.649, 11.982], [4.245, 7.67, 8.081], [7.83, 5.786, 5.769], [5.495, 8.555, 10.348], [1.404, 4.589, 6.633], [4.185, 4.203, 15.414], [2.926, 8.994, 11.408], [8.938, 6.659, 6.624], [8.978, 0.225, 6.852], [8.422, 6.784, 12.343], [2.813, 1.052, 8.931], [-0.03, 7.067, 10.724], [2.263, 2.24, 9.918], [1.286, 1.511, 10.982], [4.552, 6.508, 11.868], [5.506, 2.544, 13.438], [8.029, 9.513, 7.41], [5.782, 1.857, 17.407], [9.213, 1.9, 22.988], [3.965, 9.733, 21.888], [0.466, 8.294, 23.412], [5.714, 1.898, 22.989], [0.235, 3.465, 17.808], [9.213, 7.149, 22.987], [4.035, 9.889, 19.808], [2.215, 8.616, 21.595], [7.463, 9.736, 21.891], [2.214, 7.146, 22.984], [3.927, 4.638, 19.813], [0.461, 5.853, 23.354], [0.464, 4.482, 21.886], [8.976, 5.909, 19.225], [7.459, 5.856, 23.361], [0.47, 9.012, 17.915], [0.456, 10.056, 19.732], [7.465, 3.048, 23.415], [0.375, 9.062, 15.906], [5.714, 3.368, 21.599], [8.716, 9.85, 13.961], [7.465, 8.297, 23.415], [3.963, 8.294, 23.413], [7.463, 4.486, 21.889], [5.697, 4.441, 17.675], [7.625, 8.731, 17.942], [5.738, 0.731, 19.193], [9.157, 10.095, 17.75], [2.214, 3.366, 21.594], [3.962, 3.045, 23.413], [3.794, 8.773, 18.117], [7.459, 0.606, 23.363], [9.202, 0.646, 21.404], [7.423, 1.994, 19.251], [7.5, 9.938, 19.746], [0.466, 3.044, 23.412], [2.21, 0.642, 21.402], [3.491, 5.979, 15.915], [7.433, 4.682, 19.85], [7.149, 6.978, 18.806], [4.038, 2.986, 17.332], [2.264, 10.188, 17.82], [9.551, 6.264, 15.398], [9.549, 7.648, 18.432], [0.465, 9.732, 21.887], [9.213, 8.62, 21.6], [5.709, 0.645, 21.403], [0.461, 0.603, 23.356], [3.964, 4.483, 21.886], [2.211, 5.892, 21.402], [0.306, 2.138, 19.519], [7.692, 8.3, 16.005], [5.714, 7.146, 22.988], [5.708, 5.895, 21.401], [5.701, 5.623, 19.296], [4.014, 1.869, 19.204], [1.911, 7.644, 18.367], [3.964, 0.603, 23.359], [2.731, 5.072, 17.477], [5.715, 8.619, 21.6], [2.072, 2.573, 17.849], [9.202, 5.896, 21.402], [7.388, 3.152, 17.341], [9.13, 0.934, 19.278], [9.214, 3.37, 21.6], [2.214, 1.896, 22.986], [2.425, 5.929, 19.274], [3.964, 5.852, 23.358], [4.249, 7.06, 19.072], [8.94, 4.625, 17.744], [0.496, 5.019, 19.427], [0.078, 7.794, 13.293], [4.067, 7.891, 16.251], [6.048, 6.552, 12.407], [7.316, 3.235, 15.365], [9.385, 8.175, 14.88], [0.529, 3.602, 15.808], [2.122, 8.628, 14.399], [1.99, 6.2, 14.802], [5.719, 9.599, 17.855], [4.203, 10.151, 15.415], [6.402, 8.923, 14.337], [2.116, 1.097, 19.324], [3.669, 2.705, 14.102], [0.37, 5.069, 14.557], [3.671, 7.818, 12.331], [0.04, 0.991, 13.2], [9.262, 2.126, 17.442], [10.443, 1.046, 15.632]]}, "run_times": ["melt and quench of 2 cells with the learned potential PET-MAD, 64 runs (162 atoms): 2,588 to 4,811 s each on 4 vCPUs (AMD EPYC, Intel Xeon).", "r²SCAN relaxation, 127 runs (162 atoms): 123 to 1,212 s each on 16 vCPUs (AMD EPYC, Intel Xeon).", "HSE06 single point, 3 runs (162 atoms): 427 to 565 s each on 16 vCPUs (AMD EPYC)."]}